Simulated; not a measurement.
{"formula": "C12H6N4", "space_group": "P-1", "property": "band gap under pressure", "method": {"name": "r²SCAN+rVV10, from cells of slightly less and more volume with the shape and atoms relaxed, at 0 K", "program": "dft", "known_error": "In our tests of r²SCAN on nine mostly stiff crystals without moments, the gap's dE/d ln V was on average 1.0 eV from the measured one and its dE/dP 7 meV per GPa, though a soft crystal's error per GPa can be many times that."}, "notes": ["Its molecules, chains or layers are only weakly bound to one another, so the modulus, and any slope per GPa, is rough.", "The remaining notes are on the crystal's structure and ground state.", "In a crystal of molecules, the gap in r²SCAN+rVV10 was typically 35 to 45% narrower than by G₀W₀ in our tests."], "caution": "Some of these results are doubtful; see the notes after them.", "values": {"gap_slope_with_pressure_meV_per_GPa": -76.0, "gap_slope_with_log_volume_eV": 0.84, "least_direct_gap_slope_with_log_volume_eV": 0.61, "hydrostatic_bulk_modulus_GPa": 11.0}, "structure": {"cell": {"a": 3.67, "b": 5.735, "c": 10.878, "alpha": 94.48, "beta": 95.38, "gamma": 94.54}, "sites": [["C", "2i", 0.0288, 0.3321, 0.2359], ["C", "2i", 0.0267, 0.9619, 0.9353], ["C", "2i", 0.0822, 0.268, 0.1143], ["C", "2i", 0.133, 0.8366, 0.6954], ["C", "2i", 0.2012, 0.7823, 0.5706], ["C", "2i", 0.2342, 0.0634, 0.7527], ["H", "2i", 0.111, 0.5074, 0.2788], ["H", "2i", 0.2091, 0.3919, 0.0578], ["H", "2i", 0.361, 0.1954, 0.7003], ["N", "2i", 0.1828, 0.1243, 0.8692], ["N", "2i", 0.2636, 0.7401, 0.4695]], "relaxed_in": "r²SCAN+rVV10", "starting_structure": "a measured one from the Crystallography Open Database"}, "ground_state": {"method": "r²SCAN+rVV10", "program": "dft", "energy_above_hull_meV_per_atom": 293, "band_gap_eV": 2.87, "magnetic_order": "none"}, "notes_on_the_results": {"notes": ["With 2% less and more volume (steps of 0.02 in ln V), and the shape and atoms relaxed, the pressure changes by +0.24 and −0.20 GPa, which is a bulk modulus of 11.0 GPa. Each 1% of volume changes a by 0.42%, b by 0.46% and c by 0.07%, and the angles too.", "The r²SCAN+rVV10 gap changes by −17 meV when squeezed and by +17 meV when stretched, so dE/d ln V is 0.84 eV and dE/dP is −76.0 meV per GPa.", "The least direct gap changes by −12 meV when squeezed and by +12 meV when stretched, so its dE/d ln V is 0.61 eV and its dE/dP is −55.2 meV per GPa.", "A slope of under 1 eV in the volume is within the method's error, so even its sign is unsure.", "The remaining notes are on the crystal's structure and ground state.", "Its volume ends 5% smaller than in the measured structure from which it began. The calculation leaves out thermal and zero-point expansion."]}, "run_times": {"this_property": ["r²SCAN+rVV10 relaxation in a fixed cell, 11 runs (22 atoms, 180 k-points): from 5 s (2 steps) to 69 s (8 steps) on 16 vCPUs, summing to 5.1 min.", "r²SCAN+rVV10 single point with band energies, 3 runs (22 atoms, bands at 65 k-points): from 3 s (48 k-points) to 9 s (40 k-points) on 16 vCPUs, summing to 20 s.", "Together these used 87 vCPU-minutes."]}}